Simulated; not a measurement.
{"series": "XPS lines: the vacancy at site 208 in a stack of SiO₂ on Si(001) (model 3), and in stacks of the same bonding, by the channel's share of Ge", "what_changes": "the channel's share of Ge. The atom with the hole differs too, as each member says", "about": "These values are gathered from the members' own records, and the series may have further members that aren't given here. A pair of members is compared in the methods that have both. The methods disagree on it if two put it in opposite orders, each by more than any stated margin, and it's otherwise too close to tell if one is within that margin. Signs are counted likewise. A percentage is null where the mean size is within the margin. Agreement between methods doesn't show that they're right.", "quantities": [{"quantity": "the change that the defect makes in an atom's O 1s binding energy, in eV, with the defect in charge 0", "methods_and_checks": [{"for": ["0%: a vacancy of O (built at O208), 0.4 Å into the Si from interface 1: O200, 3.3 Å from the defect's centre, with bonds to two Si"], "about": "XPS binding energies by ΔSCF in VASP 6.6.1, with plane waves to 420 eV and PAW potentials, in the screened hybrid HSE06, the meta-GGA r²SCAN and the GGA PBEsol, each self-consistent. A binding energy is the total energy with one core electron taken from one atom, less the ground state's, with the atoms held. The valence electrons relax about the hole. The hole is spherical and has no spin, and the other core electrons are frozen, so there are no multiplets, spin–orbit splittings, satellites or widths. The structures were relaxed beforehand in our DFT code's HSE06. The runs have the one k-point (¼, ¼, ¼). The electron leaves the cell, and the hole's periodic images are removed by this study's own solution of Komsa and Pasquarello's model, with the layers' calculated optical permittivities. That leaves a lone hole at its nearest interface, with the thick layer on each side going on for ever, and with any layer of under 8.5 Å between them as it is. No layer has free carriers. The defect has the lowest form that a search found near its site, from starts that were built by rule or proposed by learned potentials. It's named as it was built, and its bonds show what it became. Only a few of the added and near atoms have a hole. Most near ones were picked for a bond to an added atom or for the largest change of their potential in our DFT code, so they aren't typical. Each charge has the spin that a search for lower electronic states found in our DFT code, and keeps it with the hole. Of the charges that stayed at the defect, those given are up to three that HSE06 has lowest as the Fermi level crosses the gap of Si, with the one at its top, and the neutral one of a bare O vacancy. None under −4 was tried, and those over +4 only for some impurities and added protons. The defect's own images are removed by that model too, with static permittivities, and its cell is lined up with the clean stack at the far atoms. Each binding energy is calculated as a difference from the same line in a gas, and put on an absolute scale by the measured O 1s at 539.9 eV in H₂O (as given in Huang, J. Chem. Theory Comput., 20, 7990, 2024). A shift uses no measured value. The valence edge of Si is its bulk's, at the layer's middle in the clean stack, in each functional's own bands, and a crystal's includes spin–orbit coupling. Its distance from this cell's last filled level is our DFT code's, with r²SCAN's for PBEsol. A measurement from the Fermi level is higher by that level's height over the edge. Against measurements, this study's HSE06 values (r²SCAN's at metals) were off on average by 0.32 eV (28.4%) in 55 shifts of atoms at interfaces or defects (with the right sign in 50 of the 51 of 0.3 eV or more), 0.33 eV (12.1%) in 16 shifts between layers (with the right sign in 16 of the 16 of 0.3 eV or more) and 0.42 eV (42% of a typical shift of 1 eV) in 38 lines counted from another element's or from a metal's Fermi level. Our marks are 25% with nine right signs in ten for each of the first two groups, and 0.5 eV for the third. By those, the first misses. Without GeO₂'s values, whose miss led us to change Ge's PAW file, the first group was 0.29 eV (26.6%) off, and the first misses. 49 more measured values have no calculated one. A measured peak's assignment to a bonding is itself often inferred, and some were measured on another shell, as Ga's and Ge's 3d. Of the shifts in the first two groups, O's 12 were 0.50 eV (32.1%) off. As a test of the frozen core, HSE06's shifts between gas molecules were set against all-electron ΔSCF in PySCF: O 1s was, on average over 15 shifts, 0.02 eV (1%) off. Each value is one atom's, in one small model, and atoms of one bonding differ by a few tenths of an eV in a glass. The core is frozen but for the hole."}, {"for": ["25%: a vacancy of O (built at O208), 0.3 Å into the Si₀.₇₅Ge₀.₂₅ from interface 1: O200, 3.3 Å from the defect's centre, with bonds to two Si"], "about": "XPS binding energies by ΔSCF in VASP 6.6.1, with plane waves to 420 eV and PAW potentials, in the screened hybrid HSE06, the meta-GGA r²SCAN and the GGA PBEsol, each self-consistent. A binding energy is the total energy with one core electron taken from one atom, less the ground state's, with the atoms held. The valence electrons relax about the hole. The hole is spherical and has no spin, and the other core electrons are frozen, so there are no multiplets, spin–orbit splittings, satellites or widths. The structures were relaxed beforehand in our DFT code's HSE06. The runs have the one k-point (¼, ¼, ¼). The electron leaves the cell, and the hole's periodic images are removed by this study's own solution of Komsa and Pasquarello's model, with the layers' calculated optical permittivities. That leaves a lone hole at its nearest interface, with the thick layer on each side going on for ever, and with any layer of under 8.5 Å between them as it is. No layer has free carriers. The defect has the lowest form that a search found near its site, from starts that were built by rule or proposed by learned potentials. It's named as it was built, and its bonds show what it became. Only a few of the added and near atoms have a hole. Most near ones were picked for a bond to an added atom or for the largest change of their potential in our DFT code, so they aren't typical. Each charge has the spin that a search for lower electronic states found in our DFT code, and keeps it with the hole. Of the charges that stayed at the defect, those given are up to three that HSE06 has lowest as the Fermi level crosses the gap of Si₀.₇₅Ge₀.₂₅, with the one at its top, and the neutral one of a bare O vacancy. None under −4 was tried, and those over +4 only for some impurities and added protons. The defect's own images are removed by that model too, with static permittivities, and its cell is lined up with the clean stack at the far atoms. Each binding energy is calculated as a difference from the same line in a gas, and put on an absolute scale by the measured O 1s at 539.9 eV in H₂O (as given in Huang, J. Chem. Theory Comput., 20, 7990, 2024). A shift uses no measured value. The valence edge of Si₀.₇₅Ge₀.₂₅ is its bulk's, at the layer's middle in the clean stack, in each functional's own bands, and a crystal's includes spin–orbit coupling. Its distance from this cell's last filled level is our DFT code's, with r²SCAN's for PBEsol. A measurement from the Fermi level is higher by that level's height over the edge. Against measurements, this study's HSE06 values (r²SCAN's at metals) were off on average by 0.32 eV (28.4%) in 55 shifts of atoms at interfaces or defects (with the right sign in 50 of the 51 of 0.3 eV or more), 0.33 eV (12.1%) in 16 shifts between layers (with the right sign in 16 of the 16 of 0.3 eV or more) and 0.42 eV (42% of a typical shift of 1 eV) in 38 lines counted from another element's or from a metal's Fermi level. Our marks are 25% with nine right signs in ten for each of the first two groups, and 0.5 eV for the third. By those, the first misses. Without GeO₂'s values, whose miss led us to change Ge's PAW file, the first group was 0.29 eV (26.6%) off, and the first misses. 49 more measured values have no calculated one. A measured peak's assignment to a bonding is itself often inferred, and some were measured on another shell, as Ga's and Ge's 3d. Of the shifts in the first two groups, O's 12 were 0.50 eV (32.1%) off. As a test of the frozen core, HSE06's shifts between gas molecules were set against all-electron ΔSCF in PySCF: O 1s was, on average over 15 shifts, 0.02 eV (1%) off. Each value is one atom's, in one small model, and atoms of one bonding differ by a few tenths of an eV in a glass. The core is frozen but for the hole."}, {"for": ["50%: a vacancy of O (built at O208), 0.4 Å into the Si₀.₅Ge₀.₅ from interface 1: O200, 3.3 Å from the defect's centre, with bonds to two Si"], "about": "XPS binding energies by ΔSCF in VASP 6.6.1, with plane waves to 420 eV and PAW potentials, in the screened hybrid HSE06, the meta-GGA r²SCAN and the GGA PBEsol, each self-consistent. A binding energy is the total energy with one core electron taken from one atom, less the ground state's, with the atoms held. The valence electrons relax about the hole. The hole is spherical and has no spin, and the other core electrons are frozen, so there are no multiplets, spin–orbit splittings, satellites or widths. The structures were relaxed beforehand in our DFT code's HSE06. The runs have the one k-point (¼, ¼, ¼). The electron leaves the cell, and the hole's periodic images are removed by this study's own solution of Komsa and Pasquarello's model, with the layers' calculated optical permittivities. That leaves a lone hole at its nearest interface, with the thick layer on each side going on for ever, and with any layer of under 8.5 Å between them as it is. No layer has free carriers. The defect has the lowest form that a search found near its site, from starts that were built by rule or proposed by learned potentials. It's named as it was built, and its bonds show what it became. Only a few of the added and near atoms have a hole. Most near ones were picked for a bond to an added atom or for the largest change of their potential in our DFT code, so they aren't typical. Each charge has the spin that a search for lower electronic states found in our DFT code, and keeps it with the hole. Of the charges that stayed at the defect, those given are up to three that HSE06 has lowest as the Fermi level crosses the gap of Si₀.₅Ge₀.₅, with the one at its top, and the neutral one of a bare O vacancy. None under −4 was tried, and those over +4 only for some impurities and added protons. The defect's own images are removed by that model too, with static permittivities, and its cell is lined up with the clean stack at the far atoms. Each binding energy is calculated as a difference from the same line in a gas, and put on an absolute scale by the measured O 1s at 539.9 eV in H₂O (as given in Huang, J. Chem. Theory Comput., 20, 7990, 2024). A shift uses no measured value. The valence edge of Si₀.₅Ge₀.₅ is its bulk's, at the layer's middle in the clean stack, in each functional's own bands, and a crystal's includes spin–orbit coupling. Its distance from this cell's last filled level is our DFT code's, with r²SCAN's for PBEsol. A measurement from the Fermi level is higher by that level's height over the edge. Against measurements, this study's HSE06 values (r²SCAN's at metals) were off on average by 0.32 eV (28.4%) in 55 shifts of atoms at interfaces or defects (with the right sign in 50 of the 51 of 0.3 eV or more), 0.33 eV (12.1%) in 16 shifts between layers (with the right sign in 16 of the 16 of 0.3 eV or more) and 0.42 eV (42% of a typical shift of 1 eV) in 38 lines counted from another element's or from a metal's Fermi level. Our marks are 25% with nine right signs in ten for each of the first two groups, and 0.5 eV for the third. By those, the first misses. Without GeO₂'s values, whose miss led us to change Ge's PAW file, the first group was 0.29 eV (26.6%) off, and the first misses. 49 more measured values have no calculated one. A measured peak's assignment to a bonding is itself often inferred, and some were measured on another shell, as Ga's and Ge's 3d. Of the shifts in the first two groups, O's 12 were 0.50 eV (32.1%) off. As a test of the frozen core, HSE06's shifts between gas molecules were set against all-electron ΔSCF in PySCF: O 1s was, on average over 15 shifts, 0.02 eV (1%) off. Each value is one atom's, in one small model, and atoms of one bonding differ by a few tenths of an eV in a glass. The core is frozen but for the hole."}], "members": [{"member": "0%: a vacancy of O (built at O208), 0.4 Å into the Si from interface 1: O200, 3.3 Å from the defect's centre, with bonds to two Si", "HSE06": 0.03, "r²SCAN": 0.03, "PBEsol": 0.03}, {"member": "25%: a vacancy of O (built at O208), 0.3 Å into the Si₀.₇₅Ge₀.₂₅ from interface 1: O200, 3.3 Å from the defect's centre, with bonds to two Si", "HSE06": 0.03, "r²SCAN": 0.03, "PBEsol": 0.03}, {"member": "50%: a vacancy of O (built at O208), 0.4 Å into the Si₀.₅Ge₀.₅ from interface 1: O200, 3.3 Å from the defect's centre, with bonds to two Si", "HSE06": 0.04, "r²SCAN": 0.03, "PBEsol": 0.03}], "agreement": {"margin": 0.1, "all methods": {"on_each_member's_sign": {"agree": 0, "disagree": 0, "too_close_to_tell": 3}, "on_each_pair's_order": {"agree": 0, "disagree": 0, "too_close_to_tell": 3}}, "r²SCAN against HSE06": {"on_each_member's_sign": {"agree": 0, "disagree": 0, "too_close_to_tell": 3}, "on_each_pair's_order": {"agree": 0, "disagree": 0, "too_close_to_tell": 3}, "mean_difference": -0.00333, "mean_absolute_difference_as_percent_of_the_mean_size": null, "mean_absolute_difference_in_changes_between_members_as_percent_of_their_mean_size": null}, "PBEsol against HSE06": {"on_each_member's_sign": {"agree": 0, "disagree": 0, "too_close_to_tell": 3}, "on_each_pair's_order": {"agree": 0, "disagree": 0, "too_close_to_tell": 3}, "mean_difference": -0.00333, "mean_absolute_difference_as_percent_of_the_mean_size": null, "mean_absolute_difference_in_changes_between_members_as_percent_of_their_mean_size": null}}}, {"quantity": "the change that the defect makes in an atom's Si 2p binding energy, in eV, with the defect in charge 0", "methods_and_checks": [{"for": ["0%: a vacancy of O (built at O208), 0.4 Å into the Si from interface 1: Si98, 1.4 Å from the defect's centre, with bonds to three Si and one O", "0%: a vacancy of O (built at O208), 0.4 Å into the Si from interface 1: Si99, 1.4 Å from the defect's centre, with bonds to three Si and one O"], "about": "XPS binding energies by ΔSCF in VASP 6.6.1, with plane waves to 420 eV and PAW potentials, in the screened hybrid HSE06, the meta-GGA r²SCAN and the GGA PBEsol, each self-consistent. A binding energy is the total energy with one core electron taken from one atom, less the ground state's, with the atoms held. The valence electrons relax about the hole. The hole is spherical and has no spin, and the other core electrons are frozen, so there are no multiplets, spin–orbit splittings, satellites or widths. The structures were relaxed beforehand in our DFT code's HSE06. The runs have the one k-point (¼, ¼, ¼). The electron leaves the cell, and the hole's periodic images are removed by this study's own solution of Komsa and Pasquarello's model, with the layers' calculated optical permittivities. That leaves a lone hole at its nearest interface, with the thick layer on each side going on for ever, and with any layer of under 8.5 Å between them as it is. No layer has free carriers. The defect has the lowest form that a search found near its site, from starts that were built by rule or proposed by learned potentials. It's named as it was built, and its bonds show what it became. Only a few of the added and near atoms have a hole. Most near ones were picked for a bond to an added atom or for the largest change of their potential in our DFT code, so they aren't typical. Each charge has the spin that a search for lower electronic states found in our DFT code, and keeps it with the hole. Of the charges that stayed at the defect, those given are up to three that HSE06 has lowest as the Fermi level crosses the gap of Si, with the one at its top, and the neutral one of a bare O vacancy. None under −4 was tried, and those over +4 only for some impurities and added protons. The defect's own images are removed by that model too, with static permittivities, and its cell is lined up with the clean stack at the far atoms. Each binding energy is calculated as a difference from the same line in a gas, and put on an absolute scale by the measured Si 2p at 107.3 eV in SiH₄ (as given in Ozaki, arXiv:1607.05544, 2016). A shift uses no measured value. The valence edge of Si is its bulk's, at the layer's middle in the clean stack, in each functional's own bands, and a crystal's includes spin–orbit coupling. Its distance from this cell's last filled level is our DFT code's, with r²SCAN's for PBEsol. A measurement from the Fermi level is higher by that level's height over the edge. Against measurements, this study's HSE06 values (r²SCAN's at metals) were off on average by 0.32 eV (28.4%) in 55 shifts of atoms at interfaces or defects (with the right sign in 50 of the 51 of 0.3 eV or more), 0.33 eV (12.1%) in 16 shifts between layers (with the right sign in 16 of the 16 of 0.3 eV or more) and 0.42 eV (42% of a typical shift of 1 eV) in 38 lines counted from another element's or from a metal's Fermi level. Our marks are 25% with nine right signs in ten for each of the first two groups, and 0.5 eV for the third. By those, the first misses. Without GeO₂'s values, whose miss led us to change Ge's PAW file, the first group was 0.29 eV (26.6%) off, and the first misses. 49 more measured values have no calculated one. A measured peak's assignment to a bonding is itself often inferred, and some were measured on another shell, as Ga's and Ge's 3d. Of the shifts in the first two groups, Si's 36 were 0.20 eV (10.8%) off. As a test of the frozen core, HSE06's shifts between gas molecules were set against all-electron ΔSCF in PySCF: Si 2p was, on average over 5 shifts, 0.26 eV (12%) too large. Each value is one atom's, in one small model, and atoms of one bonding differ by a few tenths of an eV in a glass. The core is frozen but for the hole."}, {"for": ["25%: a vacancy of O (built at O208), 0.3 Å into the Si₀.₇₅Ge₀.₂₅ from interface 1: Si98, 1.4 Å from the defect's centre, with bonds to two Si, one Ge and one O", "25%: a vacancy of O (built at O208), 0.3 Å into the Si₀.₇₅Ge₀.₂₅ from interface 1: Si99, 1.4 Å from the defect's centre, with bonds to two Si, one Ge and one O"], "about": "XPS binding energies by ΔSCF in VASP 6.6.1, with plane waves to 420 eV and PAW potentials, in the screened hybrid HSE06, the meta-GGA r²SCAN and the GGA PBEsol, each self-consistent. A binding energy is the total energy with one core electron taken from one atom, less the ground state's, with the atoms held. The valence electrons relax about the hole. The hole is spherical and has no spin, and the other core electrons are frozen, so there are no multiplets, spin–orbit splittings, satellites or widths. The structures were relaxed beforehand in our DFT code's HSE06. The runs have the one k-point (¼, ¼, ¼). The electron leaves the cell, and the hole's periodic images are removed by this study's own solution of Komsa and Pasquarello's model, with the layers' calculated optical permittivities. That leaves a lone hole at its nearest interface, with the thick layer on each side going on for ever, and with any layer of under 8.5 Å between them as it is. No layer has free carriers. The defect has the lowest form that a search found near its site, from starts that were built by rule or proposed by learned potentials. It's named as it was built, and its bonds show what it became. Only a few of the added and near atoms have a hole. Most near ones were picked for a bond to an added atom or for the largest change of their potential in our DFT code, so they aren't typical. Each charge has the spin that a search for lower electronic states found in our DFT code, and keeps it with the hole. Of the charges that stayed at the defect, those given are up to three that HSE06 has lowest as the Fermi level crosses the gap of Si₀.₇₅Ge₀.₂₅, with the one at its top, and the neutral one of a bare O vacancy. None under −4 was tried, and those over +4 only for some impurities and added protons. The defect's own images are removed by that model too, with static permittivities, and its cell is lined up with the clean stack at the far atoms. Each binding energy is calculated as a difference from the same line in a gas, and put on an absolute scale by the measured Si 2p at 107.3 eV in SiH₄ (as given in Ozaki, arXiv:1607.05544, 2016). A shift uses no measured value. The valence edge of Si₀.₇₅Ge₀.₂₅ is its bulk's, at the layer's middle in the clean stack, in each functional's own bands, and a crystal's includes spin–orbit coupling. Its distance from this cell's last filled level is our DFT code's, with r²SCAN's for PBEsol. A measurement from the Fermi level is higher by that level's height over the edge. Against measurements, this study's HSE06 values (r²SCAN's at metals) were off on average by 0.32 eV (28.4%) in 55 shifts of atoms at interfaces or defects (with the right sign in 50 of the 51 of 0.3 eV or more), 0.33 eV (12.1%) in 16 shifts between layers (with the right sign in 16 of the 16 of 0.3 eV or more) and 0.42 eV (42% of a typical shift of 1 eV) in 38 lines counted from another element's or from a metal's Fermi level. Our marks are 25% with nine right signs in ten for each of the first two groups, and 0.5 eV for the third. By those, the first misses. Without GeO₂'s values, whose miss led us to change Ge's PAW file, the first group was 0.29 eV (26.6%) off, and the first misses. 49 more measured values have no calculated one. A measured peak's assignment to a bonding is itself often inferred, and some were measured on another shell, as Ga's and Ge's 3d. Of the shifts in the first two groups, Si's 36 were 0.20 eV (10.8%) off. As a test of the frozen core, HSE06's shifts between gas molecules were set against all-electron ΔSCF in PySCF: Si 2p was, on average over 5 shifts, 0.26 eV (12%) too large. Each value is one atom's, in one small model, and atoms of one bonding differ by a few tenths of an eV in a glass. The core is frozen but for the hole."}, {"for": ["50%: a vacancy of O (built at O208), 0.4 Å into the Si₀.₅Ge₀.₅ from interface 1: Si98, 1.4 Å from the defect's centre, with bonds to two Si, one Ge and one O", "50%: a vacancy of O (built at O208), 0.4 Å into the Si₀.₅Ge₀.₅ from interface 1: Si99, 1.4 Å from the defect's centre, with bonds to two Si, one Ge and one O"], "about": "XPS binding energies by ΔSCF in VASP 6.6.1, with plane waves to 420 eV and PAW potentials, in the screened hybrid HSE06, the meta-GGA r²SCAN and the GGA PBEsol, each self-consistent. A binding energy is the total energy with one core electron taken from one atom, less the ground state's, with the atoms held. The valence electrons relax about the hole. The hole is spherical and has no spin, and the other core electrons are frozen, so there are no multiplets, spin–orbit splittings, satellites or widths. The structures were relaxed beforehand in our DFT code's HSE06. The runs have the one k-point (¼, ¼, ¼). The electron leaves the cell, and the hole's periodic images are removed by this study's own solution of Komsa and Pasquarello's model, with the layers' calculated optical permittivities. That leaves a lone hole at its nearest interface, with the thick layer on each side going on for ever, and with any layer of under 8.5 Å between them as it is. No layer has free carriers. The defect has the lowest form that a search found near its site, from starts that were built by rule or proposed by learned potentials. It's named as it was built, and its bonds show what it became. Only a few of the added and near atoms have a hole. Most near ones were picked for a bond to an added atom or for the largest change of their potential in our DFT code, so they aren't typical. Each charge has the spin that a search for lower electronic states found in our DFT code, and keeps it with the hole. Of the charges that stayed at the defect, those given are up to three that HSE06 has lowest as the Fermi level crosses the gap of Si₀.₅Ge₀.₅, with the one at its top, and the neutral one of a bare O vacancy. None under −4 was tried, and those over +4 only for some impurities and added protons. The defect's own images are removed by that model too, with static permittivities, and its cell is lined up with the clean stack at the far atoms. Each binding energy is calculated as a difference from the same line in a gas, and put on an absolute scale by the measured Si 2p at 107.3 eV in SiH₄ (as given in Ozaki, arXiv:1607.05544, 2016). A shift uses no measured value. The valence edge of Si₀.₅Ge₀.₅ is its bulk's, at the layer's middle in the clean stack, in each functional's own bands, and a crystal's includes spin–orbit coupling. Its distance from this cell's last filled level is our DFT code's, with r²SCAN's for PBEsol. A measurement from the Fermi level is higher by that level's height over the edge. Against measurements, this study's HSE06 values (r²SCAN's at metals) were off on average by 0.32 eV (28.4%) in 55 shifts of atoms at interfaces or defects (with the right sign in 50 of the 51 of 0.3 eV or more), 0.33 eV (12.1%) in 16 shifts between layers (with the right sign in 16 of the 16 of 0.3 eV or more) and 0.42 eV (42% of a typical shift of 1 eV) in 38 lines counted from another element's or from a metal's Fermi level. Our marks are 25% with nine right signs in ten for each of the first two groups, and 0.5 eV for the third. By those, the first misses. Without GeO₂'s values, whose miss led us to change Ge's PAW file, the first group was 0.29 eV (26.6%) off, and the first misses. 49 more measured values have no calculated one. A measured peak's assignment to a bonding is itself often inferred, and some were measured on another shell, as Ga's and Ge's 3d. Of the shifts in the first two groups, Si's 36 were 0.20 eV (10.8%) off. As a test of the frozen core, HSE06's shifts between gas molecules were set against all-electron ΔSCF in PySCF: Si 2p was, on average over 5 shifts, 0.26 eV (12%) too large. Each value is one atom's, in one small model, and atoms of one bonding differ by a few tenths of an eV in a glass. The core is frozen but for the hole."}], "members": [{"member": "0%: a vacancy of O (built at O208), 0.4 Å into the Si from interface 1: Si98, 1.4 Å from the defect's centre, with bonds to three Si and one O", "HSE06": -0.55, "r²SCAN": -0.6, "PBEsol": -0.52}, {"member": "0%: a vacancy of O (built at O208), 0.4 Å into the Si from interface 1: Si99, 1.4 Å from the defect's centre, with bonds to three Si and one O", "HSE06": -0.59, "r²SCAN": -0.63, "PBEsol": -0.55}, {"member": "25%: a vacancy of O (built at O208), 0.3 Å into the Si₀.₇₅Ge₀.₂₅ from interface 1: Si98, 1.4 Å from the defect's centre, with bonds to two Si, one Ge and one O", "HSE06": -0.55, "r²SCAN": -0.61, "PBEsol": -0.53}, {"member": "25%: a vacancy of O (built at O208), 0.3 Å into the Si₀.₇₅Ge₀.₂₅ from interface 1: Si99, 1.4 Å from the defect's centre, with bonds to two Si, one Ge and one O", "HSE06": -0.61, "r²SCAN": -0.65, "PBEsol": -0.57}, {"member": "50%: a vacancy of O (built at O208), 0.4 Å into the Si₀.₅Ge₀.₅ from interface 1: Si98, 1.4 Å from the defect's centre, with bonds to two Si, one Ge and one O", "HSE06": -0.56, "r²SCAN": -0.62, "PBEsol": -0.54}, {"member": "50%: a vacancy of O (built at O208), 0.4 Å into the Si₀.₅Ge₀.₅ from interface 1: Si99, 1.4 Å from the defect's centre, with bonds to two Si, one Ge and one O", "HSE06": -0.61, "r²SCAN": -0.66, "PBEsol": -0.57}], "agreement": {"margin": 0.1, "all methods": {"on_each_member's_sign": {"agree": 6, "disagree": 0}, "on_each_pair's_order": {"agree": 0, "disagree": 0, "too_close_to_tell": 15}}, "r²SCAN against HSE06": {"on_each_member's_sign": {"agree": 6, "disagree": 0}, "on_each_pair's_order": {"agree": 0, "disagree": 0, "too_close_to_tell": 15}, "mean_difference": -0.05, "mean_absolute_difference_as_percent_of_the_mean_size": 8.6, "mean_absolute_difference_in_changes_between_members_as_percent_of_their_mean_size": null}, "PBEsol against HSE06": {"on_each_member's_sign": {"agree": 6, "disagree": 0}, "on_each_pair's_order": {"agree": 0, "disagree": 0, "too_close_to_tell": 15}, "mean_difference": 0.0317, "mean_absolute_difference_as_percent_of_the_mean_size": 5.5, "mean_absolute_difference_in_changes_between_members_as_percent_of_their_mean_size": null}}}]}